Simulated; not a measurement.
{"formula": "YCuO3", "space_group": "Pbcm", "property": "Seebeck coefficient against doping and temperature", "of": {"carriers": "holes"}, "method": {"name": "Boltzmann equation at a constant relaxation time, on HSE06's bands with spin–orbit coupling, as our own script fitted them to its levels and r²SCAN's", "program": "The DFT code and BoltzTraP2 26.3.1"}, "notes": ["BoltzTraP2 interpolated the bands from 290 k-points that symmetry leaves distinct, and misses further points near the edges by about 4 meV.", "Each mass is that of one parabolic band with as many holes and the same conductivity or Seebeck coefficient.", "The values without an axis are for grains of all orientations side by side.", "While one sign of carrier conducts, the coefficient depends on how the relaxation time changes with energy, and not on its length. The second set of values has scattering in proportion to the density of states, which in doped crystals missed measurements by more, nearly always falling short, and sometimes had the wrong sign.", "Doping only moves the Fermi level in the static crystal's bands, which is crude at 10²¹ per cm³. Phonon drag and polarons are left out, and whether the crystal can be so doped or so heated isn't calculated.", "The remaining notes are on the crystal's structure and ground state.", "In our tests on oxides and fluorides of Cu or Ag that is beyond divalent, the gap in r²SCAN was typically 45 to 65% narrower than HSE06's, which may itself be too wide."], "caution": "Some of these results are doubtful; see the notes after them.", "values": {"net_doping_per_cm3": [1e+18, 1e+19, 1e+20, 1e+21], "seebeck_coefficient_microvolt_per_K": {"300 K": [619, 422, 239, 105], "600 K": [739, 541, 346, 166], "900 K": [797, 598, 401, 211]}, "seebeck_coefficient_with_scattering_by_density_of_states_microvolt_per_K": {"300 K": [524, 327, 142, 45], "600 K": [645, 447, 254, 96], "900 K": [715, 516, 320, 138]}, "seebeck_coefficient_by_axis_microvolt_per_K": {"a": {"300 K": [589, 392, 205, 69], "600 K": [703, 505, 310, 140], "900 K": [779, 581, 385, 204]}, "b": {"300 K": [601, 404, 217, 70], "600 K": [705, 507, 311, 134], "900 K": [774, 575, 379, 195]}, "c": {"300 K": [639, 443, 261, 124], "600 K": [759, 561, 365, 179], "900 K": [807, 608, 410, 216]}}, "conductivity_over_relaxation_time_1e18_per_ohm_m_s": {"300 K": [0.019, 0.19, 1.8, 14], "600 K": [0.014, 0.14, 1.4, 12], "900 K": [0.011, 0.11, 1.1, 9.8]}, "conductivity_over_relaxation_time_by_axis_1e18_per_ohm_m_s": {"a": {"300 K": [0.0098, 0.097, 0.88, 4.8], "600 K": [0.0053, 0.053, 0.5, 3.7], "900 K": [0.0036, 0.035, 0.35, 3.0]}, "b": {"300 K": [0.018, 0.18, 1.7, 10], "600 K": [0.01, 0.1, 1.0, 7.5], "900 K": [0.007, 0.07, 0.69, 5.8]}, "c": {"300 K": [0.031, 0.3, 3.0, 28], "600 K": [0.027, 0.27, 2.7, 25], "900 K": [0.022, 0.22, 2.2, 21]}}, "fermi_level_below_the_valence_band_top_eV": {"300 K": [-0.12, -0.06, 0.01, 0.1], "600 K": [-0.31, -0.19, -0.07, 0.07], "900 K": [-0.53, -0.35, -0.17, 0.02]}, "conductivity_mass_in_electron_masses": {"300 K": [1.4, 1.5, 1.5, 2.0], "600 K": [2.0, 2.0, 2.0, 2.3], "900 K": [2.6, 2.6, 2.6, 2.9]}, "seebeck_mass_in_electron_masses": {"300 K": [2.6, 2.7, 2.9, 3.8], "600 K": [3.3, 3.4, 3.4, 3.5], "900 K": [3.5, 3.5, 3.5, 3.5]}, "highest_power_factor_over_relaxation_time_1e10_W_per_m_K2_s": {"300 K": 16, "600 K": 33, "900 K": 44}, "doping_at_that_power_factor_per_cm3": {"300 K": 7e+20, "600 K": 1e+21, "900 K": 1e+21}, "seebeck_coefficient_at_that_power_factor_microvolt_per_K": {"300 K": 124, "600 K": 166, "900 K": 211}, "gap_of_these_bands_eV": 2.53}, "structure": {"cell": {"a": 3.749, "b": 12.207, "c": 5.274}, "sites": [["Y", "4d", 0.2442, 0.0823, 0.25], ["Cu", "4d", 0.4153, 0.8266, 0.25], ["O", "4c", 0.3449, 0.25, 0], ["O", "8e", 0.2454, 0.5814, 0.5114]], "relaxed_in": "r²SCAN", "starting_structure": "a calculated one from the Alexandria database"}, "ground_state": {"method": "r²SCAN", "program": "dft", "energy_above_hull_meV_per_atom": 8, "magnetic_order": "none"}, "notes_on_the_results": {"notes": ["The bands are r²SCAN's, corrected by a fit to HSE06's own levels at 50 k-points. Near the edges the fit misses a point that is left out of it by about 16 meV, on average.", "The bands have a gap of 2.53 eV, against a gap of 1.33 eV in r²SCAN with spin–orbit coupling.", "Within 0.3 eV of their top, the valence bands have maxima at a point near k = (0.32, 0, 0) (2 valleys), at the zone-boundary point k = (0, 0.5, 0) (one valley, 0.10 eV lower), at Γ (one valley, 0.23 eV lower), at the zone-boundary point k = (0.5, 0, 0) (one valley, 0.23 eV lower) and further off at other points. Here k is in the reciprocal axes of the conventional cell. Near the valence band's top the fit misses one of HSE06's own levels by 39 meV, so a valley there may be only the fit's, and the holes' masses and coefficients may be well off. Valleys with a barrier of under 15 meV between them count as one.", "The highest power factor is sought among the dopings of 10¹⁷ to 10²¹ per cm³ that give the coefficient the carriers' own sign, and leave the Fermi level within 0.5 eV of the gap. At 600 and 900 K it is still rising at one of those limits.", "The remaining notes are on the crystal's structure and ground state.", "Only estimates put some other structures of this formula higher, so one may still be lower. They rest partly on a stored DFT result in the DFT code's r²SCAN+rVV10, shifted by a fit to the scale of the DFT code's r²SCAN, and partly on structures that a learned potential relaxed, and DFT didn't."], "on_the_method": {"known_error": "In our only tests with gaps over 1 eV in r²SCAN, on three oxides and TiCoSb, whose gaps reach 2.2 eV, it fell short of all 14 measured coefficients, typically by a third."}}, "run_times": {"this_property": ["r²SCAN+SOC single point with band energies, 7 runs (20 atoms, 40 k-points): from 26 s (bands at 42 k-points) to 55 s (bands at 64 k-points) on 16 vCPUs, summing to 4.3 min.", "Gaussian-process model of a hybrid's correction to the bands, 4 runs: 2 to 3 s each on 4 vCPUs (AMD EPYC), summing to 10 s.", "HSE06+SOC single point with band energies, 6 runs (20 atoms, 18 k-points, light settings): from 70 s (bands at 6 k-points) to 2.2 min (bands at 9 k-points) on 32 vCPUs (AMD EPYC), summing to 8.9 min.", "BoltzTraP2, band interpolation and Boltzmann transport (20 atoms, 18 bands, 290 irreducible k-points): 7 s on 4 vCPUs (AMD EPYC).", "BoltzTraP2, band interpolation and search for valleys (20 atoms, 18 bands, 290 irreducible k-points): 4 s on 4 vCPUs (AMD EPYC).", "Together these used 5.9 vCPU-hours."]}}